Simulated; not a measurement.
{"formula": "SrYNiTe3", "space_group": "C2/m", "property": "Bader charges", "method": {"name": "r²SCAN+rVV10, with Bader's analysis of the density", "program": "our DFT code", "known_error": "In our tests on over 100 crystals, our DFT code's and VASP's mean charges of an element differed by 0.01 e in the median, and by about 0.3 e at most, in perchlorates, where our DFT code's match a calculation with all the electrons."}, "notes": ["Sites are numbered by element in the order of the structure's list, and are given only where an element's atoms differ by 0.05 e or more.", "A Bader charge is not an oxidation state: in a salt it's usually smaller, and in an alloy it also counts how the atoms share the space.", "Our own script averages the atoms' charges, and gives any maximum of the density on a bond between two like atoms of a non-metal or metalloid to those atoms.", "Electrons between the atoms, as in an electride, count as an atom's unless the density has a maximum there.", "The values leave out spin–orbit coupling.", "The remaining notes are on the crystal's structure and ground state.", "r²SCAN+rVV10 can give a metal moments that are too large, or that the real one lacks, and can choose the wrong order."], "values": {"mean_charges_e": {"Sr": 1.48, "Y": 1.82, "Ni": 0.11, "Te": -1.14}, "charges_of_unlike_sites_e": {"Te1": -1.1, "Te2": -1.14, "Te3": -1.18}, "mean_basin_volumes_Å3": {"Sr": 20.3, "Y": 15.9, "Ni": 16.2, "Te": 40.6}}, "structure": {"cell": {"a": 14.426, "b": 4.3, "c": 11.237, "beta": 92.9}, "sites": [["Sr", "4i", 0.2476, 0, 0.2631], ["Y", "2a", 0, 0, 0], ["Y", "2c", 0, 0, 0.5], ["Ni", "4i", 0.4748, 0, 0.7578], ["Te", "4i", 0.0779, 0, 0.7538], ["Te", "4i", 0.3585, 0, 0.9256], ["Te", "4i", 0.3615, 0, 0.566]], "relaxed_in": "r²SCAN+rVV10", "starting_structure": "a calculated one from the Alexandria database"}, "ground_state": {"method": "r²SCAN+rVV10", "program": "our DFT code", "energy_above_hull_meV_per_atom": 92, "magnetic_order": "antiferromagnetic"}, "notes_on_the_results": {"notes": ["The remaining notes are on the crystal's structure and ground state.", "The crystal's relaxation began in space group Cmcm with 12 atoms in the primitive cell, and didn't keep that symmetry."]}, "run_times": {"this_property": ["Our DFT code, r²SCAN+rVV10 single point with Bader charges (24 atoms, 160 k-points, spin-polarised): 4.1 min on 16 vCPUs (Intel Xeon)."]}}